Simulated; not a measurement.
{"formula": "KCu4AsS4", "space_group": "P2_1", "property": "point defect", "of": {"defect": "Cu on As's site"}, "method": {"name": "HSE06 supercell at one k-point, with the atoms held where r²SCAN left them after a search in PBEsol, and corrected for its size", "program": "VASP 6.6.1, with our DFT code for the band gap and the permittivities, and pydefect 0.10.1 for the correction"}, "notes": ["Charges from +2 to −4 were calculated, in a supercell of 80 atoms whose images lie 12.1 Å apart. There, at one mean-value k-point, away from Γ, VASP relaxed 23 defect structures with PBEsol, and then, with r²SCAN, the best at each charge that the defect held. A relaxation stops, often at its first step in the second functional, once it is predicted to gain under 4 meV more in the first or 8 meV in the second, and that gain is counted. One that runs out of steps may have up to 50 meV left. The size correction (after Kumagai and Oba) uses a static permittivity of 9.0 to 13.6 by axis.", "Only the nearest neighbours are listed, so longer bonds may be left out.", "The remaining notes are on the crystal's structure and ground state.", "r²SCAN puts Cu's and Ag's filled d levels too high, so such a compound's gap is typically 0.6 to 1.1 eV too narrow, and can close."], "caution": "Some of these results are doubtful; see the notes after them.", "values": {"host_band_gap_eV": 2.25, "stable_charges": [0, -1, -2, -4], "transition_levels": [{"charges": "0/-1", "above_valence_band_eV": 0.53, "below_conduction_band_eV": 1.72}, {"charges": "-1/-2", "above_valence_band_eV": 1.45, "below_conduction_band_eV": 0.8}, {"charges": "-2/-4", "above_valence_band_eV": 2.11, "below_conduction_band_eV": 0.14}]}, "structure": {"cell": {"a": 6.498, "b": 6.388, "c": 9.571, "beta": 102.97}, "sites": [["K", "2a", 0.1749, 0, 0.1363], ["Cu", "2a", 0.1347, 0.4907, 0.3889], ["Cu", "2a", 0.2065, 0.143, 0.5462], ["Cu", "2a", 0.4242, 0.1156, 0.8739], ["Cu", "2a", 0.48, 0.8543, 0.514], ["As", "2a", 0.3014, 0.6392, 0.7474], ["S", "2a", 0.0375, 0.4421, 0.6017], ["S", "2a", 0.1138, 0.9059, 0.8082], ["S", "2a", 0.3438, 0.4379, 0.9481], ["S", "2a", 0.4391, 0.622, 0.341]], "relaxed_in": "r²SCAN", "starting_structure": "a measured one from the Crystallography Open Database"}, "ground_state": {"method": "r²SCAN", "program": "our DFT code", "energy_above_hull_meV_per_atom": 21, "magnetic_order": "none"}, "notes_on_the_results": {"notes": ["VASP then ran HSE06 on seven of the defect's structures and on the perfect cell, with the atoms held. Those are the states that were stable in r²SCAN or might become so, with any other spin that lay lowest in PBEsol but that neither of the two could hold, and the hybrid hasn't tested any other charge. The valence-band top is the perfect cell's highest level, moved by r²SCAN's step from its k-point to the true top, and the gap of 2.2 eV is HSE06's by our DFT code.", "As the Fermi level rises through the gap, the defect's charge goes from 0 to −1, then −2, then −4. (0/−1) lies 0.53 eV above the valence-band top and 1.72 eV below the conduction-band bottom. (−1/−2) lies 1.45 eV above the valence-band top and 0.80 eV below the conduction-band bottom. (−2/−4) lies 2.11 eV above the valence-band top and 0.14 eV below the conduction-band bottom. It takes more than one electron at once (negative U), and there the charge −3 lies 0.24 eV higher. No positive state was found to be stable in the gap (though the crossing (+1/0) lies only 0.06 eV inside the valence band).", "Counting from the valence-band top, the study from r²SCAN's energies, in the same gap, has (0/−1) at 1.02 eV; (−1/−2) at 1.72 eV; (−2/−4) at 2.11 eV.", "At a charge of −2, it has 3 S at 2.19 to 2.29 Å, where As had 3 S at 2.25 to 2.32 Å, and lies 0.8 Å off the site, and 2 K atoms have moved 0.7 Å off their sites. At a charge of −1, with one unpaired electron and 46% of the atoms' spin on one Cu and one S, it has 3 S at 2.17 to 2.23 Å, where As had 3 S at 2.25 to 2.32 Å, and lies 0.7 Å off the site. At a charge of −4, it has 3 S at 2.19 to 2.29 Å, where As had 3 S at 2.25 to 2.32 Å, and lies 0.8 Å off the site, and one As atom has moved 0.9 Å off its site. At a charge of 0, it has 3 S at 2.15 to 2.22 Å, where As had 3 S at 2.25 to 2.32 Å, and lies 0.8 Å off the site.", "At a charge of −4 at least one starting structure didn't settle, or rearranged the whole cell, and is left out. Where Cu has a partly filled d or f shell, its levels are less sure, since its structures and spins come from semilocal functionals, and a hybrid too can misplace such a shell. That near the conduction-band bottom, and at so high a charge, (−2/−4) may not lie in the gap at all, given the error of the correction for the cell's size.", "In r²SCAN another spin lay about as low at a charge of 0. The hybrid may not have been run with that spin, so such a charge may be more stable than it seems here."], "on_the_method": {"known_error": "This sort of defect wasn't checked systematically, but donors' levels deeper than 0.1 eV were 0.3 eV from measured ones on average, and anion vacancies' 0.5 eV."}}, "run_times": {"this_property": ["Our DFT code, r²SCAN single point (20 atoms, 24 k-points): 24 s on 4 vCPUs (AMD EPYC).", "Our DFT code, HSE06 single point with band energies (20 atoms, 48 k-points, bands at 4 k-points): 4.7 min on 32 vCPUs (AMD EPYC).", "Our DFT code, r²SCAN single point with band energies (20 atoms, 48 k-points, bands at 4 k-points): 16 s on 4 vCPUs (AMD EPYC).", "Our DFT code, r²SCAN DFPT Γ-point phonons, permittivity and Born charges with their ground state (20 atoms, 60 k-points, further k-points of its own for the field's response): 3.3 min on 16 vCPUs (AMD EPYC).", "pydefect, finite-size charge corrections, 40 runs: 2 to 6 s each on 4 vCPUs, summing to 2.0 min.", "Its runs, timed or not, include those on the perfect crystal, and the semilocal search for the defect's structures."]}}